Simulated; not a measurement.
{"formula": "Cr2CN", "space_group": "Pmm2", "property": "magnetic moments under pressure", "method": {"name": "r²SCAN, from cells of slightly less and more volume with the shape and atoms relaxed, at 0 K", "program": "dft", "known_error": "In our tests of r²SCAN on three strongly magnetic metals, the net moment's fall with pressure was within 12% of the measured one in two of them, but three times too small in YFe₂, and in 29 crystals whose d ln m/d ln V was 1 or more, another meta-GGA found no magnetic order in half, and typically differed by a factor of two in the rest."}, "notes": ["The remaining notes are on the crystal's structure and ground state.", "r²SCAN can give a metal moments that are too large, or that the real one lacks, and can choose the wrong order."], "caution": "The crystal's structure or ground state is in some doubt; see the notes after the results.", "values": {"log_moment_slope_with_log_volume": 9.25, "hydrostatic_bulk_modulus_GPa": 331}, "structure": {"cell": {"a": 2.58, "b": 2.691, "c": 4.645}, "sites": [["Cr", "1a", 0, 0, 0], ["Cr", "1b", 0, 0.5, 0.4965], ["C", "1c", 0.5, 0, 0.6645], ["N", "1d", 0.5, 0.5, 0.1657]], "relaxed_in": "r²SCAN", "starting_structure": "a guess, made by putting other elements into another crystal's structure, and relaxing or resizing it with learned potentials"}, "ground_state": {"method": "r²SCAN", "program": "dft", "energy_above_hull_meV_per_atom": 170, "magnetic_order": "antiferromagnetic", "kind_of_order_is_decided_in_this_method": false}, "notes_on_the_results": {"notes": ["With 2% less and more volume (steps of 0.02 in ln V), and the shape and atoms relaxed, in the same magnetic order, the pressure changes by +7.00 and −6.22 GPa, which is a bulk modulus of 331 GPa. Each 1% of volume changes a by 0.25%, b by 0.39% and c by 0.36%.", "The integral of the spin density's size, which is 0.27 μB per atom, changes by −17.61% when squeezed and by +19.37% when stretched, so d ln m/d ln V is 9.25.", "The remaining notes are on the crystal's structure and ground state.", "The magnetic order is undecided, since the lowest states are too close to rank with confidence."]}, "run_times": {"this_property": ["r²SCAN relaxation in a fixed cell, 6 runs (8 atoms, 1,344 k-points, spin-polarised): from 24 s (2 steps) to 46 s (4 steps) on 16 vCPUs (AMD EPYC), summing to 3.5 min."]}}